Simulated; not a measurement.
{"step": "the O vacancy + H₂ → 2 H on its cations", "site": "a vacancy of O", "place": "2.5 Å into the amorphous HfO₂ from interface 1, monolayer WSe₂ under amorphous HfO₂", "stack": "amorphous HfO₂ on monolayer WSe₂", "series": ["the reactions of one O vacancy (at O185, a vacancy of O) in a stack of amorphous HfO₂ on monolayer WSe₂, by the reagent", "the step the O vacancy + H₂ → 2 H on its cations, at the O vacancy of amorphous HfO₂ in a stack of amorphous HfO₂ on monolayer WSe₂, by its depth at interface 1, monolayer WSe₂ under amorphous HfO₂"], "model": "The clean cell has 210 atoms and is 13.2 × 11.4 Å in the plane. It repeats 6 Å of monolayer WSe₂ and 14 Å of amorphous HfO₂, with no vacuum. The periodic stack alternates unstrained monolayer WSe₂ with amorphous HfO₂, whose outermost O atoms are 12 Å apart, across van der Waals gaps. Two Se atoms have weak bonds, of 3.2 and 3.3 Å, to exposed Hf. The oxide's faces have 2.7 hydroxyl groups per nm². The oxide was melted and quenched alone, between flat walls, on the learned potential NEP89, and then annealed on the learned potential PET-MAD, while a restraint kept the film from polarising along the normal. This one was chosen from 8 that r²SCAN+rVV10 relaxed, by their energies, gaps, built-in fields and odd coordinations. r²SCAN+rVV10 aged it by keeping whichever of 126 local disturbances lowered it, and relaxed its atoms and its period. It is one model of many possible local structures.", "method": "Plane-wave PAW DFT in our DFT code, with waves that fade out about a cutoff of 510 eV and end at 561, the one k-point (¼, ¼, ¼) and 0.01 eV of Gaussian smearing. A model of springs sketched routes for this step, with its possible partners and the sides from which they meet. A learned potential followed those, and proposed 4 routes. The meta-GGA r²SCAN took a single point at each one's top, and relaxed the ends of the lowest 3, with all atoms free in a fixed lattice. It ran a climbing-image nudged elastic band of five inner images on 1 of them. The screened hybrid HSE06 then relaxed that route's ends and band again. The values in the double range-separated hybrid HISS are single points on HSE06's structures. The values in the GGA RPBE are single points on r²SCAN's structures. In this stack r²SCAN has rVV10 and HSE06 has D3(BJ), and the others have no dispersion. The periodic images of each stage's fitted dipole are removed by this study's own model of layered dielectrics. In the model that corrects for periodic images, the sheet has its bulk crystal's permittivities over one layer's spacing, and a further 0.6 Å of vacuum, with smoothed edges, parts it from the insulator on each side. That width was fitted to the far atoms' potentials in 58 charged states of such stacks with glasses, and in five with h-BN. Every functional's start, top and end were solved with a search for lower electronic states. This is one step at one site of one model, and another mechanism can be lower. The energies have no vibrations, tunnelling or temperature.", "known_errors": "Against 10 measured activation energies of H₂'s reaction with dangling bonds and of the H's loss, with zero-point terms, HSE06 was 0.35 eV off on average (16% of their size). That missed our marks, but beat predicting no change between like cases. The others' mean misses were: HISS 0.36 eV (17%), r²SCAN 0.39 eV (18%). At the Si and Ge of a channel, its barriers counted from H₂ in the gas were on average 0.33 eV too low (21%), and its energies to free an H atom 0.48 eV too high (18%). Some of the measured barriers count from H₂ dissolved in the oxide, which could move that first error by 0.1 eV (6%) either way. Those are all in Si, SiGe, SiC or SiO₂, and no other material's, passivant's or step's energy was checked. In 162 cases drawn at random, a wider search from another seed found a top over 0.1 eV lower in r²SCAN for 11, by up to 1.05 eV (65% of its barrier). In 124 cases, VASP's r²SCAN barrier on the same structures differed by 0.01 eV on average (0.9%). A site alone was relaxed once from the clean stack's structure, with no search for lower forms. ", "notes": ["In HSE06 and r²SCAN the start's H₂ is stretched, so it is bound to the site and not free.", "In r²SCAN another route's start, with the reactants placed otherwise, lies 0.14 eV under this one's, so the barrier from there is that much higher."], "conventions": "The reaction energy is the end's less the start's. Each is this route's own local minimum, with the reactants or the products side by side, and their lowest form can lie well under it. Atoms keep their numbers in the clean stack, but for added ones and the site's own H, which follow those, and z runs across the layers. Each near atom is given in one periodic image, so a bond may cross the cell's edge. An IAO charge is an atom's charge in our DFT code's intrinsic atomic orbitals.", "bonds_in_HSE06": {"broken": ["Hf68–H212", "H211–H212"], "formed": ["Hf73–H211", "Hf73–H212", "Hf94–H211", "Hf94–H212"]}, "barrier_eV": {"HSE06": 0.12, "HISS": 0.15, "r²SCAN": 0.12, "RPBE": 0.01}, "reverse_barrier_eV": {"HSE06": 2.08, "HISS": 2.21, "r²SCAN": 2.08, "RPBE": 1.74}, "reaction_energy_eV": {"HSE06": -1.96, "HISS": -2.06, "r²SCAN": -1.96, "RPBE": -1.73}, "agreement_of_the_functionals": {"spread_of_the_barrier": "0.14 eV, or 117% of HSE06's barrier", "all_give_the_reaction_energy_one_sign": true}, "paths": {"HSE06": {"distance_along_it_angstrom": [0.0, 1.88, 3.0, 4.23, 5.37, 6.54, 7.59], "uncorrected_energy_eV": [0.0, 0.12, -0.11, -1.36, -1.73, -1.92, -1.96], "lengths_angstrom": {"Hf68–H212": [2.25, 2.56, 2.42, 2.14, 2.29, 2.78, 2.91], "Hf73–H211": [4.21, 3.67, 3.22, 3.22, 2.79, 2.15, 2.12], "Hf73–H212": [3.46, 2.94, 2.38, 1.98, 2.02, 1.99, 1.98], "Hf94–H211": [3.54, 2.91, 2.04, 1.95, 2.13, 2.35, 2.45], "Hf94–H212": [3.02, 2.55, 2.07, 2.14, 2.09, 2.04, 2.03], "H211–H212": [0.78, 0.79, 1.1, 2.14, 2.11, 2.08, 2.11]}}, "r²SCAN": {"distance_along_it_angstrom": [0.0, 1.5, 2.49, 3.52, 4.66, 5.67, 6.6], "uncorrected_energy_eV": [0.0, 0.12, -0.16, -1.28, -1.69, -1.89, -1.96], "lengths_angstrom": {"Hf68–H212": [2.21, 2.43, 2.36, 2.12, 2.25, 2.71, 2.86], "Hf73–H211": [4.15, 3.63, 3.23, 3.28, 2.83, 2.18, 2.13], "Hf73–H212": [3.38, 2.87, 2.36, 1.99, 2.01, 1.98, 1.98], "Hf94–H211": [3.48, 2.84, 2.06, 1.95, 2.11, 2.31, 2.44], "Hf94–H212": [2.96, 2.48, 2.09, 2.14, 2.08, 2.04, 2.03], "H211–H212": [0.79, 0.81, 1.13, 2.09, 2.11, 2.07, 2.1]}}}, "hydrogen's_vibrations_in_r²SCAN": {"moving_atoms_with_all_others_held": ["H211", "H212"], "harmonic_modes_per_cm": {"start": [308, 444, 547, 725, 1113, 3584], "top": ["222i", 318, 426, 904, 970, 3224], "end": [714, 812, 1033, 1066, 1252, 1408]}, "zero_point_energy_to_add_eV": {"barrier": {"H": -0.054, "D": -0.039}, "reverse_barrier": {"H": -0.027, "D": -0.019}, "reaction_energy": {"H": -0.027, "D": -0.019}}}, "rates": {"about": "Estimates as (kT/h) exp(−barrier/kT), with any zero-point term above, and with no entropy or tunnelling. They are for atoms that already lie as at that end, so the supply of a reactant isn't in them. A barrier under 0.15 eV has none, nor has a path with no top between its ends, or an end that is held or that lies over a dip. The isotope ratio is from the harmonic partition functions of the modes above. An error of 0.1 eV is a factor of 18 at 125 °C, and of 6 at 400 °C.", "reverse at 125 °C": {"log10_per_second": {"HSE06": -13.1, "HISS": -14.7, "r²SCAN": -13.1, "RPBE": -8.8}, "spread_in_decades": 5.9, "rate_over_that_with_D_for_every_moving_H": 1.1}, "reverse at 400 °C": {"log10_per_second": {"HSE06": -2.2, "HISS": -3.2, "r²SCAN": -2.2, "RPBE": 0.3}, "spread_in_decades": 3.5, "rate_over_that_with_D_for_every_moving_H": 1.1}}, "electrons_in_HSE06": {"gap of monolayer WSe₂, eV": 1.75, "start": {"iao_charges": {"H211": 0.01, "H212": -0.01, "Hf73": 1.2, "Hf68": 1.26, "Hf94": 1.33}, "localised orbitals over the valence edge of monolayer WSe₂": [{"eV": 0.68, "spin": "both", "filling": 1.0, "largest_shares": {"Hf73": 0.24, "Hf68": 0.14, "Hf94": 0.13, "H212": 0.12}}]}, "top": {"iao_charges": {"H211": -0.03, "H212": -0.05, "Hf73": 1.23, "Hf68": 1.31, "Hf94": 1.32}, "localised orbitals over the valence edge of monolayer WSe₂": [{"eV": 0.81, "spin": "both", "filling": 1.0, "largest_shares": {"Hf73": 0.22, "Hf68": 0.14, "H212": 0.13, "Hf94": 0.12}}]}, "end": {"iao_charges": {"H211": -0.33, "H212": -0.29, "Hf73": 1.33, "Hf68": 1.5, "Hf94": 1.4}, "localised orbitals over the valence edge of monolayer WSe₂": [{"eV": -2.06, "spin": "both", "filling": 1.0, "largest_shares": {"H212": 0.23, "H211": 0.13, "O132": 0.07, "O136": 0.04}}]}}, "ends_in_HSE06": {"start": [{"atom": "H211", "bonds_angstrom": {"H212": 0.776}}, {"atom": "H212", "bonds_angstrom": {"H211": 0.776, "Hf68": 2.253}, "bond_angles_degrees": [86.0]}, {"atom": "Hf73", "bonds_angstrom": {"O193": 2.04, "O173": 2.063, "O197": 2.094, "O157": 2.099, "O132": 2.099}}, {"atom": "Hf68", "bonds_angstrom": {"O122": 2.013, "O113": 2.092, "O128": 2.121, "O162": 2.137, "H212": 2.253, "O126": 2.255, "O140": 2.765}}, {"atom": "Hf94", "bonds_angstrom": {"O150": 1.966, "O136": 1.996, "O132": 2.032, "O128": 2.049}, "bond_angles_degrees": [79.0, 95.0, 95.9, 98.8, 120.8, 140.3]}], "end": [{"atom": "H211", "bonds_angstrom": {"Hf73": 2.116, "Hf68": 2.241, "Hf94": 2.445}, "bond_angles_degrees": [85.6, 98.2, 125.5]}, {"atom": "H212", "bonds_angstrom": {"Hf73": 1.983, "Hf94": 2.029}, "bond_angles_degrees": [101.6]}, {"atom": "Hf73", "bonds_angstrom": {"H212": 1.983, "O193": 2.063, "O197": 2.073, "O132": 2.077, "O173": 2.084, "H211": 2.116, "O157": 2.147}}, {"atom": "Hf68", "bonds_angstrom": {"O122": 1.959, "O113": 2.087, "O128": 2.101, "O162": 2.119, "O126": 2.207, "H211": 2.241, "O140": 2.595}}, {"atom": "Hf94", "bonds_angstrom": {"O150": 1.953, "O136": 2.027, "H212": 2.029, "O132": 2.036, "O128": 2.048, "H211": 2.445}}]}, "near_atoms_in_HSE06_angstrom": {"start": {"H212": [-0.49, -0.33, -0.14], "H211": [-1.11, -0.63, -0.5], "Hf94": [-0.01, 2.58, 0.52], "Hf68": [-1.85, -0.15, 1.65], "O162": [-0.96, -2.09, 1.77], "O128": [-1.88, 1.75, 0.7], "O132": [1.94, 2.12, 0.84], "Hf73": [1.79, 0.61, 2.29], "Se7": [-0.64, 1.5, -2.74], "Se39": [0.98, -1.39, -2.79], "O193": [2.14, -1.4, 2.23], "O122": [-3.16, -1.26, 0.6], "Se27": [-2.32, -1.41, -2.74], "O113": [-1.71, 0.12, 3.72], "O173": [1.06, -0.13, 4.07], "O136": [-0.17, 3.79, 2.1], "O150": [-0.52, 4.27, -0.35], "O197": [3.87, 0.64, 2.07], "Hf86": [-3.0, -3.1, 1.52], "O126": [-3.85, 0.76, 2.17], "O157": [2.38, 2.24, 3.47], "Hf57": [-3.56, 2.68, 1.46], "Hf87": [3.95, 2.82, 1.72], "O140": [-3.76, -1.61, 3.01], "O163": [-2.78, 2.93, 3.48], "Hf71": [2.48, -1.86, 4.46], "O152": [0.3, 2.71, 4.71], "Hf82": [-1.6, 2.08, 4.79], "Hf58": [1.32, 4.11, 3.42], "Hf63": [-0.99, 5.55, 1.09], "Hf84": [1.65, 1.31, 5.53]}, "top, those over 0.1 Å from the start": {"H212": [0.0, 0.0, 0.0], "H211": [-0.17, -0.13, -0.76], "O162": [-0.9, -1.91, 1.61], "O132": [1.9, 2.03, 0.8], "O193": [2.04, -1.43, 2.25], "O136": [-0.22, 3.68, 2.09], "O197": [3.81, 0.56, 2.1], "Hf87": [3.88, 2.75, 1.72]}, "end, those over 0.1 Å from the start": {"H212": [0.09, 1.67, 2.47], "H211": [0.13, 0.16, 1.0], "Hf94": [-0.05, 2.58, 0.66], "Hf68": [-1.97, -0.22, 1.68], "O136": [-0.18, 3.96, 2.14], "O152": [0.32, 2.76, 4.81]}}, "run_times": ["r²SCAN relaxation in our DFT code (210 atoms): 117 s on 16 vCPUs (AMD EPYC).", "r²SCAN single point with a search for lower states in our DFT code, 5 runs (209 to 211 atoms): 329 to 1,865 s each on 32 vCPUs (AMD EPYC, Intel Xeon).", "sketches of the reaction's routes from a model of springs: 4 s on 2 vCPUs (AMD EPYC).", "searches for saddles and their ends with a learned potential, and not DFT (211 atoms): 108 s on one shared H100.", "r²SCAN single point in our DFT code, 4 runs (211 atoms): 89 to 195 s each on 16 vCPUs (AMD EPYC, Intel Xeon).", "r²SCAN relaxation of a reaction's end in our DFT code, 7 runs (209 to 211 atoms): 247 to 654 s each on 16 vCPUs (AMD EPYC, AMD EPYC 9755, Intel Xeon).", "r²SCAN elastic band in our DFT code (211 atoms): 70 s on one H100.", "HSE06 relaxation in our DFT code (210 atoms): 37 s on one H200.", "HSE06 single point with a search for lower states in our DFT code (210 atoms): 66 s on one H200.", "HSE06 relaxation of a reaction's end in our DFT code, 3 runs (209 to 211 atoms): 512 to 1,192 s each on 32 vCPUs (AMD EPYC, Intel Xeon).", "HSE06 elastic band in our DFT code (211 atoms): 8,621 s on 32 vCPUs (Intel Xeon).", "HSE06 single point with a search for lower states in our DFT code, 3 runs (211 atoms): 1,406 to 3,798 s each on 32 vCPUs (AMD EPYC).", "HSE06 single point with a search for lower states in our DFT code (209 atoms): 70 s on one H100.", "HISS single point with a search for lower states in our DFT code, 3 runs (211 atoms): 1,669 to 9,073 s each on 32 vCPUs (AMD EPYC, Intel Xeon).", "HISS single point with a search for lower states in our DFT code (210 atoms): 122 s on one H200.", "HISS single point with a search for lower states in our DFT code (209 atoms): 96 s on one H100.", "RPBE single point with a search for lower states in our DFT code, 4 runs (209 to 211 atoms): 288 to 815 s each on 32 vCPUs (AMD EPYC, Intel Xeon).", "RPBE single point with a search for lower states in our DFT code (210 atoms): 14 s on one H100.", "r²SCAN displacements of hydrogen in our DFT code, 3 runs (211 atoms): 599 to 1,954 s each on 16 vCPUs (AMD EPYC, Intel Xeon)."]}